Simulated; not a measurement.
{"property": "core-level binding energies and their shifts (XPS)", "surface": "bare NiSi(010), in the setting Pnma, whose b is the shortest axis", "species": "SiBr4 (silicon tetrabromide), after a reaction on the surface. It is split into Br3Si (bonded to the surface's Ni and Si) and Br (bonded to the surface's Si). Within the adsorbate 1 Br–Si bond opened.", "structure_from": "r²SCAN+rVV10 in our DFT code relaxed it, after a search with a learned potential. That search was for the whole adsorbate and met this product on the way, so other products may lie lower, and the barrier to it wasn't calculated. In that functional it lies at -2.57 eV from the clean slab and the free adsorbate.", "series": ["Core levels of the products of the adsorption of the compounds SiX4 on bare NiSi(010), in the setting Pnma, whose b is the shortest axis, changing the ligands", "Core levels of the products of the adsorption of SiBr4 on bare silicides and aluminides, changing the compound"], "slab": "The slab was cut from the bulk crystal, with 5 atomic layers. The lowest 2 are held at the bulk's places. Here its cell has 40 Ni, 41 Si and 4 Br in all, on 1.13 nm², which makes 0.89 of the added species per nm². This five-layer slab takes a (1×2) distortion of up to 0.5 Å, which is calculated and not a measured one, and an adsorbate can change it. The clean face is metastable, as a rearranged form of a slab of 80 atoms lies about 0.1 eV lower in r²SCAN+rVV10.", "definition": "A binding energy is the energy that takes one electron out of that atom's core shell, with the other electrons relaxed and the nuclei held, as in the main line of an X-ray photoelectron spectrum (XPS). It counts from the Fermi level. For a shift from a gas, the clean face's work function is added. A shift is this line less the other, so that a positive one is a higher binding energy. Its initial-state part is the change in the depth of the shell's Kohn–Sham level without a hole, and its final-state part is the rest, which is negative where the hole is better screened. Satellites, multiplets and vibrations are left out.", "method": "Plane-wave PAW DFT in VASP 6.6.1, in r²SCAN, RPBE and PBEsol, all on that one structure, with a cutoff of 450 eV, real-space projectors, Gaussian smearing of 0.15 eV, a shifted 3×3 mesh, and the Coulomb kernel cut off across the vacuum. The PAW files are Ni, Si_GW and Br_GW. Each energy is the difference of two self-consistent total energies, with and without the hole (ΔSCF). The hole is spherical and has no spin, and the rest of the core is frozen. The runs have no spin. The electron goes to the Fermi level. Our own classical correction, for a charge and its mirror image with the calculated dipole, takes out the repulsion of the hole's periodic images. Charges are Bader's, from critic2, and count the hole's own. They're only a rough guide to a shift, since a hole makes its atom's basin swell, and the border between two atoms of one element moves easily. So a species' gain of Bader electrons overstates what the hole draws from the slab, most of all where its atom is bonded to the surface. A bond here is a distance within about 0.4 Å of the sum of two covalent radii.", "scale": "The calculation gives only differences, so each functional is made to match one measured line of each element, which no shift depends on: Si 2p3/2 at 107.1 eV in SiH4 gas (our estimate from the 107.3 eV that Ozaki et al., 2016 give for Si 2p, which we take for the doublet's centre); Br 3d5/2 at 77.36 eV in HBr gas (as given by Beach, 1985); Ni 2p3/2 at 852.8 eV from the Fermi level in NiAl (as given by Hsu et al., 1988).", "known_errors": "Our lab check was on faces of metals, clean and with atoms or small molecules. r²SCAN missed 19 measured shifts of the substrate's own top atoms by 0.07 eV on average, or 20% of their mean size (RPBE by 0.06 eV and PBEsol by 0.06 eV), and by 0.1 at most, and had the right sign in 15 of the 15 of 0.2 eV or more. It missed 34 binding energies by 0.20 eV on average, or 0.05% (RPBE by 0.26 eV and PBEsol by 0.27 eV), and by 0.7 at most. In a change of those from one species or surface to another it missed by 0.29 eV, or 23% of the changes' mean size. That met our own marks. It had no case like this one, with such a species on this sort of substrate, so these values' errors may be larger. The scale of Ni is set in a metallic crystal, and carries over to other materials less well. On such scales r²SCAN's binding energies of gases were off from measurements by -0.1 to +0.1 eV for Sn, -1.2 to -0.3 eV for Ti, -1.1 to -0.3 eV for Cr, +0.3 to +0.4 eV for Fe and +0.2 to +0.9 eV for Co (at most 0.3%), and no other element was tested. A distance between such a line and another element's has that error too, and shifts between like compounds should be surer. On the molecules by which we chose the PAW files, r²SCAN's shifts differed on average from those of all-electron PySCF, whose whole core relaxes, by 0.18 eV for Si (7%; 6 molecules; 0.11 eV in the final-state part alone), 0.08 eV for Br (3%; 4 molecules; 0.01 eV in the final-state part alone) and 0.08 eV for Ni (8%; 3 molecules; 0.23 eV in the final-state part alone). In tests on Al, Cu or Ru, a line moved by 0.02 eV on average and 0.07 at most with the holes twice as far apart, at the same coverage (6 holes, in PBEsol); by 0.01 eV on average and 0.02 at most with a finer k-mesh (6 holes, in PBEsol); by 0.04 eV on average and 0.14 at most with a cutoff of 600 eV and exact projectors (6 holes, in r²SCAN). At the top of a tall species the holes' distance moved one by 0.11 eV. No thicker slab of a metal was tested. No shift of a surface species from a free molecule was checked against measurements, and such a one also has the error of the face's vacuum level. The lines are for this coverage, and include the field of the species in the other cells. In three PBEsol tests outside metals, a quarter of the coverage moved a line by 0.14 to 0.37 eV, or 14 to 27% of the species' change to the vacuum level. A line also depends on its structure: bonds 0.02 Å shorter moved one molecule's Hf 4f by 0.22 eV.", "substrate": {"about": "Its own lines are of a hole in a supercell of 96 atoms of the bulk crystal, at the slab's calculated lattice. The scales' crystals have lattices of their own, so even a pure metal's line can differ a little from the one that sets its scale.", "binding_energy_eV": {"Ni 2p3/2": {"r²SCAN": 853.74, "RPBE": 853.68, "PBEsol": 853.66}, "Si 2p3/2": {"r²SCAN": 99.57, "RPBE": 99.68, "PBEsol": 99.77}}, "clean_face's_work_function_eV": {"r²SCAN": 4.72, "RPBE": 4.54, "PBEsol": 4.73}, "work_function_with_the_species_in_r²SCAN_eV": 4.87}, "lines": [{"line": "Si 2p3/2", "atom": "Si1", "which_is": "Si in Br3Si, bonded to 3 Br, and to Si of the surface", "atoms_like_it_with_itself": 1, "bond_lengths_ang": {"Br": [2.21, 2.23, 2.32], "surface Si": [2.33]}, "height_over_the_clean_face's_outermost_heavy_atom_ang": 2.4, "binding_energy_eV": {"r²SCAN": 101.74, "RPBE": 101.61, "PBEsol": 101.66}, "shifts": [{"from": "the substrate's own line", "eV": {"r²SCAN": 2.18, "RPBE": 1.93, "PBEsol": 1.9}, "initial-state_part_in_r²SCAN_eV": 1.57, "final-state_part_in_r²SCAN_eV": 0.61}, {"from": "free SiBr4's Si bonded to 4 Br", "eV": {"r²SCAN": -3.19, "RPBE": -3.18, "PBEsol": -3.09}, "initial-state_part_in_r²SCAN_eV": -0.87, "final-state_part_in_r²SCAN_eV": -2.32}], "in_r²SCAN": {"bader_charge_without_and_with_the_hole_e": [1.53, 0.6], "species'_gain_of_bader_electrons_with_the_hole": 0.86, "correction_for_the_hole's_images_already_included_eV": -0.02}}, {"line": "Br 3d5/2", "atom": "Br2", "which_is": "Br, bonded to Si of the surface", "atoms_like_it_with_itself": 1, "bond_lengths_ang": {"surface Si": [2.27]}, "height_over_the_clean_face's_outermost_heavy_atom_ang": 2.2, "binding_energy_eV": {"r²SCAN": 68.83, "RPBE": 68.86, "PBEsol": 68.85}, "shifts": [{"from": "free SiBr4's Br bonded to Si", "eV": {"r²SCAN": -2.99, "RPBE": -3.04, "PBEsol": -2.94}, "initial-state_part_in_r²SCAN_eV": -0.56, "final-state_part_in_r²SCAN_eV": -2.43}], "in_r²SCAN": {"bader_charge_without_and_with_the_hole_e": [-0.67, -0.04], "species'_gain_of_bader_electrons_with_the_hole": 0.47, "correction_for_the_hole's_images_already_included_eV": -0.02}}, {"line": "Br 3d5/2", "atom": "Br3", "which_is": "Br in Br3Si, bonded to Si, and to Ni of the surface", "atoms_like_it_with_itself": 1, "bond_lengths_ang": {"Si": [2.32], "surface Ni": [2.53]}, "height_over_the_clean_face's_outermost_heavy_atom_ang": 2.5, "binding_energy_eV": {"r²SCAN": 69.71, "RPBE": 69.72, "PBEsol": 69.68}, "shifts": [{"from": "free SiBr4's Br bonded to Si", "eV": {"r²SCAN": -2.12, "RPBE": -2.18, "PBEsol": -2.11}, "initial-state_part_in_r²SCAN_eV": 0.22, "final-state_part_in_r²SCAN_eV": -2.34}], "in_r²SCAN": {"bader_charge_without_and_with_the_hole_e": [-0.59, -0.03], "species'_gain_of_bader_electrons_with_the_hole": 0.6, "correction_for_the_hole's_images_already_included_eV": -0.03}}, {"line": "Br 3d5/2", "atom": "Br4", "which_is": "Br in Br3Si, bonded to Si", "atoms_like_it_with_itself": 2, "bond_lengths_ang": {"Si": [2.21]}, "height_over_the_clean_face's_outermost_heavy_atom_ang": 3.8, "binding_energy_eV": {"r²SCAN": 69.71, "RPBE": 69.7, "PBEsol": 69.64}, "shifts": [{"from": "free SiBr4's Br bonded to Si", "eV": {"r²SCAN": -2.12, "RPBE": -2.2, "PBEsol": -2.15}, "initial-state_part_in_r²SCAN_eV": -0.19, "final-state_part_in_r²SCAN_eV": -1.93}], "in_r²SCAN": {"bader_charge_without_and_with_the_hole_e": [-0.65, -0.01], "species'_gain_of_bader_electrons_with_the_hole": 0.6, "range_of_the_like_atoms'_initial-state_shifts_from_this_one_eV": [0.0, 0.09], "correction_for_the_hole's_images_already_included_eV": -0.09}}, {"line": "Ni 2p3/2", "atom": "Ni5", "which_is": "surface Ni bonded to 4 Si, and to Br of the species", "atoms_like_it_with_itself": 1, "bond_lengths_ang": {"Si": [2.22, 2.28, 2.32, 2.34], "species Br": [2.53]}, "height_over_the_clean_face's_outermost_heavy_atom_ang": 0.2, "binding_energy_eV": {"r²SCAN": 852.89, "RPBE": 852.85, "PBEsol": 852.85}, "shifts": [{"from": "the substrate's own line", "eV": {"r²SCAN": -0.85, "RPBE": -0.83, "PBEsol": -0.81}, "initial-state_part_in_r²SCAN_eV": -0.86, "final-state_part_in_r²SCAN_eV": 0.01}], "in_r²SCAN": {"bader_charge_without_and_with_the_hole_e": [-0.4, -0.02], "correction_for_the_hole's_images_already_included_eV": 0.0}}, {"line": "Si 2p3/2", "atom": "Si6", "which_is": "surface Si bonded to 4 Ni and Si, and to Si of the species", "atoms_like_it_with_itself": 1, "bond_lengths_ang": {"Ni": [2.32, 2.38, 2.38, 2.41], "Si": [2.45], "species Si": [2.33]}, "height_over_the_clean_face's_outermost_heavy_atom_ang": 0.1, "binding_energy_eV": {"r²SCAN": 99.27, "RPBE": 99.38, "PBEsol": 99.49}, "shifts": [{"from": "the substrate's own line", "eV": {"r²SCAN": -0.3, "RPBE": -0.3, "PBEsol": -0.27}, "initial-state_part_in_r²SCAN_eV": -0.32, "final-state_part_in_r²SCAN_eV": 0.02}], "in_r²SCAN": {"bader_charge_without_and_with_the_hole_e": [0.46, -0.67], "correction_for_the_hole's_images_already_included_eV": 0.0}}, {"line": "Si 2p3/2", "atom": "Si7", "which_is": "surface Si bonded to 4 Ni and Si, and to Br of the species", "atoms_like_it_with_itself": 1, "bond_lengths_ang": {"Ni": [2.27, 2.38, 2.41, 2.44], "Si": [2.46], "species Br": [2.27]}, "height_over_the_clean_face's_outermost_heavy_atom_ang": 0.1, "binding_energy_eV": {"r²SCAN": 99.78, "RPBE": 99.83, "PBEsol": 99.95}, "shifts": [{"from": "the substrate's own line", "eV": {"r²SCAN": 0.21, "RPBE": 0.16, "PBEsol": 0.18}, "initial-state_part_in_r²SCAN_eV": 0.15, "final-state_part_in_r²SCAN_eV": 0.06}], "in_r²SCAN": {"bader_charge_without_and_with_the_hole_e": [0.75, -0.11], "correction_for_the_hole's_images_already_included_eV": 0.0}}], "agreement_of_the_functionals": {"shifts_whose_sign_they_agree_on": 8, "shifts_whose_sign_they_disagree_on": 0, "their_mean_span": "0.09 eV, or 5% of the shifts' mean size"}, "clean_face's_top_atoms'_binding_energies_in_r²SCAN_eV": ["Si bonded to 4 Ni and Si, 0.0 Å deep: 98.99", "Ni bonded to 4 Si, 0.0 Å deep: 852.90", "Si bonded to 5 Ni, 0.0 Å deep: 99.49", "Ni bonded to 5 Si, 0.1 Å deep: 852.82", "Ni bonded to 6 Si, 1.4 Å deep: 853.49", "Si bonded to 6 Ni and Si, 1.7 Å deep: 99.35", "Ni bonded to 6 Si, 2.0 Å deep: 853.55"], "structure": {"about": "In Å, with z along the outward normal. The atoms with lines are numbered, and the rest of the species and the slab's nearest atoms follow.", "cell_ang": [[10.179, 0.0, 0.0], [0.0, 11.095, 0.0], [0.0, 0.0, 21.0]], "atoms": ["Si1 0.00 0.00 0.00", "Br2 3.33 -1.65 -0.20", "Br3 -2.02 1.13 0.16", "Br4 1.34 1.09 1.38", "Ni5 -1.54 1.90 -2.20", "Si6 0.17 0.34 -2.30", "Si7 2.72 -2.35 -2.28", "Br -0.40 -2.06 0.75", "Si -0.60 2.75 -4.03", "Ni 1.01 -3.84 -2.36", "Si -2.91 0.98 -3.77", "Si -2.28 4.12 -2.43", "Ni -1.40 -0.73 -3.73", "Ni 1.14 -1.30 -3.72", "Ni 1.04 2.57 -2.50", "Ni 3.57 -4.59 -2.50", "Ni 3.67 -0.70 -3.81", "Si 2.04 0.91 -3.78", "Si 4.58 -2.91 -3.78", "Ni -4.05 2.59 -2.51", "Si 1.98 -4.79 -4.08", "Si 0.19 -0.20 -5.55", "Si 2.73 -1.82 -5.58", "Ni -1.49 1.32 -5.63", "Si -0.46 -2.94 -3.80"]}, "run_times": ["the ground state of a slab in VASP, in PBEsol and then RPBE and then r²SCAN (85 atoms): 1,480 s on 16 vCPUs (AMD EPYC).", "a core hole of a slab in VASP, in PBEsol and then RPBE and then r²SCAN, 7 runs (85 atoms): 1,351 to 2,312 s each on 16 vCPUs (AMD EPYC, Intel Xeon)."]}